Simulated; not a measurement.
{"material": "amorphous SiO₂/largely crystalline HfO₂ with an oxide layer of 75% Ho and 25% U", "family": "dipole layers between amorphous silica and largely crystalline hafnia", "design": {"dopant": "U", "codopant": "Ho", "share": 75}, "added_cations_1e14_per_cm2": {"Ho": 5.44, "U": 1.81}, "method": "Learned potentials made this structure. NEP89 quenched the two films, and PET-MAD relaxed them, and then, with every mass set to 25 u, melted the middle of the stack at 5000 K, held it at 3200 K for 4.5 ps, cooled it to 1400 K in 9 ps and then to 100 K, and relaxed it. r²SCAN in our DFT code at 500 eV (PAW, Γ point, dipole correction) then relaxed it for up to 12 steps, towards 0.12 eV/Å. Atoms tagged 0 stayed where the potentials put them, and those tagged 2 moved as one body. The undoped stacks' and crystalline oxides' values were calculated beforehand in our DFT code, with the same PAW files. A threshold shift is the vacuum step of a blank, which is the same stack with a layer of HfO₂, less this stack's. The learned potential is poor for open 4f shells, so it melted Y in place of Ho, and only the DFT relaxation tells the two apart. There Ho is trivalent, with its 4f electrons held in the core, so their levels are left out of the gap.", "check_against_measurements": "This method missed its check: for six elements, differences between mean shifts were 0.32 V off, where 0.25 was allowed and predicting no change gives 0.44. That supports a large change's direction, and not its size. The other quantities are unchecked. No measured shift was compared for Ho. No measured shift was compared for U.", "limits": "There is no silicon channel, gate metal or fixed charge, and the layer was put at the interface by hand. The potentials have no explicit long-range electrostatics. PET-MAD's energies favour large dipoles more than r²SCAN's do, so it probably exaggerates differences between layers. The slab's free faces can set its gap. The melt's height is fixed by an assumed volume for each oxide, which the added thickness mostly repeats.", "note": "This is one small glass. Its step scatters from glass to glass by 0.6 to 1.2 V, depending on the layer, so only the mean of many is a prediction. A state's shares are as our DFT code divides it among the atoms, and another division would give other shares.", "caution": "Some of these results are doubtful; see the notes after them.", "zero_of_the_shifts": "The blank only adds HfO₂ to HfO₂, which should shift nothing, yet its vacuum step lies 0.26 ± 0.05 V from that of the stack with no layer, for an unknown cause. So the zero of these shifts is unsure by about that much, and those from the blank were mostly more negative than the measured ones. This layer's mean shift is negative from the blank and positive from the stack with no layer, so the calculation doesn't show which way it moves a threshold.", "threshold_shift_of_all_cells_V": {"mean": -0.225, "standard_error": 0.073, "cells": 126, "mean_from_the_stack_with_no_layer": 0.042}, "r2SCAN": {"vacuum_step_hafnia_less_silica_eV": -1.3, "slab_gap_eV": 1.456, "highest_filled_state_shares": {"Si": 0.0, "O": 0.95, "Hf": 0.05, "Ho": 0.0, "U": 0.0}, "lowest_empty_state_shares": {"Si": 0.0, "O": 0.1, "Hf": 0.0, "Ho": 0.0, "U": 0.9}, "threshold_shift_V": -0.208, "largest_force_left_eV_per_angstrom": 0.048, "dopants": {"Ho": {"effective_coordination_number": 5.05, "oxygen_bond_angstrom": 2.252, "share_of_its_oxygens_on_Si": 0.59, "share_of_its_oxygens_on_Hf": 0.48}, "U": {"effective_coordination_number": 3.69, "oxygen_bond_angstrom": 1.961, "share_of_its_oxygens_on_Si": 0.56, "share_of_its_oxygens_on_Hf": 0.11}}, "Si_O_Si_bridges": 39, "oxygens_on_one_Si": 18, "O_O_bonds": 0}, "structure_from_the_learned_potentials": {"cell_angstrom": [10.5, 10.5, 30.0], "elements": "Si O O O O O O Si O Si O O Si O Si Si O O O O O O O Si O Si Si Si O Si O O Si O Si O O O Si Si O O O O O O Si Si O O O O O O Si Si O O O O O Si Si O O O O Si O Si O Si O Hf Hf O Hf Hf Hf O O Hf Hf O O Hf Hf O Hf O O O O O O O Hf O Hf Hf O O O Hf O O O O O O Hf O O Hf O O O Hf O O O Hf O O O Hf O Hf O O O O O O O Hf Hf O Hf Hf O O O O O O Ho O O Ho Ho U Ho O U O O Ho O O Ho O O O O O O", "tags": "00010101010100010110011010101001110000010110100111100011001011001011111012222121222122121121212221111221221122111111122222211221112121211221211111111111111111111111111", "positions_angstrom": [[4.192, 7.309, 6.53], [10.113, 2.678, 7.206], [5.676, 0.878, 5.408], [2.393, 5.313, 10.693], [7.445, 2.252, 6.914], [3.384, 9.967, 12.04], [2.158, 2.069, 6.685], [9.776, 2.656, 14.504], [2.629, 6.923, 6.303], [2.145, 1.53, 17.158], [1.363, 6.406, 8.631], [2.418, 7.968, 10.52], [7.486, 5.762, 8.865], [6.693, 7.176, 8.752], [5.198, 10.013, 6.228], [8.461, 0.28, 10.086], [8.448, 8.192, 6.664], [7.675, 5.147, 10.325], [0.008, 7.713, 13.546], [10.499, 6.681, 6.263], [5.989, 3.708, 5.541], [3.787, 3.22, 10.414], [0.299, 6.581, 11.184], [3.377, 1.341, 7.481], [0.961, 0.304, 13.153], [1.363, 6.176, 7.003], [7.218, 3.249, 15.808], [5.959, 2.256, 6.291], [5.528, 0.448, 13.381], [1.162, 3.162, 7.367], [6.44, 9.789, 7.249], [9.584, 5.288, 13.097], [1.58, 6.609, 10.208], [8.222, 3.193, 14.502], [8.837, 1.728, 7.511], [5.156, 6.067, 6.171], [8.263, 9.516, 9.067], [6.666, 4.734, 7.911], [5.213, 7.354, 9.369], [3.384, 6.007, 13.426], [4.788, 8.552, 5.624], [4.238, 4.983, 12.441], [4.824, 5.82, 9.956], [4.737, 2.256, 7.391], [7.209, 0.089, 11.103], [1.644, 3.34, 8.922], [6.424, 5.077, 6.317], [6.932, 0.774, 12.568], [8.182, 3.076, 17.106], [3.78, 5.76, 14.99], [9.569, 1.677, 18.85], [8.926, 6.031, 8.181], [8.643, 1.626, 9.119], [3.774, 10.405, 6.897], [3.905, 4.807, 10.843], [0.274, 6.318, 12.824], [4.245, 7.67, 8.128], [7.83, 5.786, 5.816], [4.98, 8.367, 10.605], [1.404, 4.589, 6.68], [9.768, 0.365, 11.103], [0.327, 1.239, 11.994], [8.938, 6.659, 6.671], [8.978, 0.225, 6.899], [10.015, 2.427, 12.849], [2.813, 1.052, 8.978], [1.752, 5.701, 13.404], [2.472, 2.37, 9.912], [1.433, 1.908, 11.056], [3.607, 8.475, 11.516], [7.068, 2.324, 12.283], [8.029, 9.513, 7.457], [0.098, 3.819, 15.231], [9.587, 1.512, 24.165], [4.339, 9.345, 23.064], [0.84, 7.906, 24.588], [6.088, 1.51, 24.165], [0.708, 3.127, 19.373], [9.587, 6.761, 24.164], [7.847, 1.562, 20.68], [2.589, 8.228, 22.771], [7.836, 9.348, 23.067], [2.588, 6.758, 24.161], [0.879, 6.775, 20.018], [0.834, 5.465, 24.53], [0.838, 4.094, 23.062], [9.604, 5.802, 20.396], [7.833, 5.468, 24.537], [2.602, 0.246, 20.39], [10.056, 9.043, 16.278], [7.839, 2.66, 24.591], [7.819, 4.336, 20.85], [6.088, 2.98, 22.776], [0.98, 1.565, 20.525], [7.839, 7.909, 24.592], [4.337, 7.906, 24.59], [7.836, 4.098, 23.065], [4.352, 9.579, 20.953], [7.78, 8.304, 19.224], [6.042, 0.513, 20.452], [7.881, 9.546, 20.894], [2.588, 2.978, 22.77], [4.336, 2.657, 24.59], [4.394, 8.243, 19.35], [7.833, 0.219, 24.54], [9.576, 0.259, 22.58], [7.69, 0.001, 16.814], [9.878, 1.236, 15.288], [0.84, 2.656, 24.589], [2.583, 0.254, 22.579], [2.644, 5.744, 20.372], [9.485, 9.537, 18.857], [6.146, 4.402, 18.845], [4.395, 3.084, 19.108], [2.507, 4.035, 19.361], [3.312, 6.66, 18.512], [1.225, 0.219, 17.281], [0.838, 9.344, 23.063], [9.586, 8.233, 22.776], [6.083, 0.258, 22.58], [0.834, 0.216, 24.532], [4.338, 4.096, 23.062], [2.584, 5.504, 22.578], [9.568, 4.344, 18.918], [6.09, 7.03, 18.717], [6.088, 6.758, 24.164], [6.082, 5.507, 22.578], [6.116, 5.679, 20.458], [0.812, 9.644, 20.978], [0.653, 4.423, 20.98], [4.338, 0.215, 24.535], [3.99, 3.957, 17.245], [6.089, 8.231, 22.776], [4.274, 1.572, 20.628], [9.575, 5.508, 22.579], [7.786, 2.971, 19.208], [9.653, 0.317, 20.494], [9.587, 2.982, 22.776], [2.588, 1.509, 24.162], [9.711, 0.33, 17.149], [4.337, 5.464, 24.534], [9.143, 6.901, 18.417], [7.85, 6.909, 20.679], [6.176, 8.566, 15.597], [2.74, 1.876, 15.692], [6.1, 1.866, 18.855], [9.407, 5.203, 16.816], [3.125, 2.308, 13.028], [6.05, 9.532, 18.998], [5.106, 5.707, 16.964], [9.888, 9.561, 14.179], [3.257, 0.707, 13.801], [0.853, 7.926, 18.033], [3.12, 1.459, 18.464], [6.245, 10.394, 15.486], [3.818, 9.951, 15.077], [3.675, 7.493, 12.828], [8.197, 4.087, 12.058], [6.187, 1.97, 15.637], [6.767, 4.796, 15.891], [2.139, 4.4, 15.918], [7.878, 0.0, 13.713], [1.181, 2.847, 17.416], [2.662, 9.216, 19.011], [0.867, 5.981, 16.866], [4.482, 4.347, 20.845], [4.385, 6.887, 20.825]]}, "structure_after_r2SCAN": {"cell_angstrom": [10.5, 10.5, 30.0], "elements": "Si O O O O O O Si O Si O O Si O Si Si O O O O O O O Si O Si Si Si O Si O O Si O Si O O O Si Si O O O O O O Si Si O O O O O O Si Si O O O O O Si Si O O O O Si O Si O Si O Hf Hf O Hf Hf Hf O O Hf Hf O O Hf Hf O Hf O O O O O O O Hf O Hf Hf O O O Hf O O O O O O Hf O O Hf O O O Hf O O O Hf O O O Hf O Hf O O O O O O O Hf Hf O Hf Hf O O O O O O Ho O O Ho Ho U Ho O U O O Ho O O Ho O O O O O O", "tags": "00010101010100010110011010101001110000010110100111100011001011001011111012222121222122121121212221111221221122111111122222211221112121211221211111111111111111111111111", "positions_angstrom": [[4.192, 7.309, 6.53], [10.113, 2.678, 7.206], [5.676, 0.878, 5.408], [2.395, 5.321, 10.691], [7.445, 2.252, 6.914], [3.344, 10.029, 11.923], [2.158, 2.069, 6.685], [9.813, 2.785, 14.358], [2.629, 6.923, 6.303], [2.244, 1.648, 16.888], [1.363, 6.406, 8.631], [2.34, 7.978, 10.517], [7.486, 5.762, 8.865], [6.693, 7.176, 8.752], [5.198, 10.013, 6.228], [8.411, 0.3, 10.067], [8.448, 8.192, 6.664], [7.688, 5.211, 10.338], [0.183, 7.929, 13.35], [10.499, 6.681, 6.263], [5.989, 3.708, 5.541], [3.798, 3.232, 10.383], [0.249, 6.484, 11.154], [3.377, 1.341, 7.481], [0.931, 0.385, 13.087], [1.363, 6.176, 7.003], [7.232, 3.448, 15.577], [5.959, 2.256, 6.291], [5.46, 0.747, 13.228], [1.162, 3.162, 7.367], [6.44, 9.789, 7.249], [9.527, 5.545, 13.251], [1.55, 6.591, 10.202], [8.257, 3.311, 14.296], [8.837, 1.728, 7.511], [5.156, 6.067, 6.171], [8.263, 9.516, 9.067], [6.666, 4.734, 7.911], [5.213, 7.354, 9.369], [3.388, 6.098, 13.351], [4.788, 8.552, 5.624], [4.222, 5.02, 12.424], [4.828, 5.83, 9.954], [4.737, 2.256, 7.391], [7.102, 0.189, 11.015], [1.644, 3.34, 8.922], [6.424, 5.077, 6.317], [6.879, 0.988, 12.424], [8.222, 3.291, 16.846], [3.804, 5.914, 14.902], [9.632, 1.823, 18.55], [8.926, 6.031, 8.181], [8.643, 1.626, 9.119], [3.774, 10.405, 6.897], [3.904, 4.815, 10.827], [0.283, 6.439, 12.815], [4.245, 7.67, 8.128], [7.83, 5.786, 5.816], [4.95, 8.402, 10.564], [1.404, 4.589, 6.68], [9.672, 0.376, 11.152], [0.294, 1.295, 11.918], [8.938, 6.659, 6.671], [8.978, 0.225, 6.899], [10.071, 2.588, 12.701], [2.813, 1.052, 8.978], [1.751, 5.778, 13.378], [2.487, 2.376, 9.889], [1.385, 1.886, 10.945], [3.565, 8.521, 11.437], [7.128, 2.508, 12.085], [8.029, 9.513, 7.457], [0.14, 3.923, 15.094], [9.666, 1.672, 23.841], [4.418, 9.506, 22.74], [0.92, 8.067, 24.264], [6.167, 1.671, 23.841], [0.757, 3.285, 19.09], [9.666, 6.922, 23.84], [7.925, 1.72, 20.383], [2.668, 8.389, 22.447], [7.916, 9.509, 22.743], [2.668, 6.919, 23.837], [0.945, 6.922, 19.697], [0.914, 5.626, 24.206], [0.917, 4.255, 22.738], [9.67, 5.962, 20.085], [7.912, 5.628, 24.213], [2.679, 0.371, 20.07], [10.061, 9.16, 16.016], [7.918, 2.821, 24.267], [7.9, 4.506, 20.534], [6.168, 3.141, 22.452], [1.066, 1.701, 20.188], [7.918, 8.07, 24.268], [4.416, 8.067, 24.266], [7.916, 4.258, 22.741], [4.437, 9.721, 20.614], [7.841, 8.45, 18.905], [6.119, 0.656, 20.131], [7.937, 9.703, 20.56], [2.667, 3.139, 22.446], [4.415, 2.818, 24.266], [4.462, 8.385, 19.024], [7.912, 0.379, 24.216], [9.655, 0.42, 22.256], [7.765, 0.237, 16.569], [9.896, 1.344, 15.069], [0.92, 2.817, 24.265], [2.663, 0.415, 22.255], [2.722, 5.883, 20.058], [9.579, 9.657, 18.574], [6.198, 4.552, 18.544], [4.469, 3.216, 18.828], [2.575, 4.149, 19.095], [3.408, 6.745, 18.214], [1.317, 0.338, 16.954], [0.918, 9.505, 22.739], [9.666, 8.393, 22.452], [6.162, 0.418, 22.256], [0.914, 0.376, 24.208], [4.417, 4.256, 22.738], [2.664, 5.664, 22.254], [9.636, 4.508, 18.6], [6.162, 7.174, 18.404], [6.167, 6.919, 23.84], [6.161, 5.668, 22.254], [6.184, 5.841, 20.151], [0.889, 9.79, 20.654], [0.717, 4.592, 20.666], [4.418, 0.376, 24.211], [4.04, 4.062, 16.988], [6.168, 8.392, 22.452], [4.348, 1.715, 20.337], [9.655, 5.668, 22.255], [7.853, 3.13, 18.925], [9.728, 0.461, 20.19], [9.667, 3.143, 22.452], [2.667, 1.67, 23.838], [9.807, 0.449, 16.906], [4.417, 5.625, 24.21], [9.202, 7.05, 18.104], [7.918, 7.076, 20.367], [6.321, 8.803, 15.385], [2.799, 2.053, 15.418], [6.18, 2.014, 18.564], [9.431, 5.383, 16.522], [3.037, 2.373, 12.83], [6.115, 9.687, 18.639], [5.14, 5.821, 16.747], [9.798, 9.669, 13.966], [3.233, 0.798, 13.642], [0.889, 8.045, 17.759], [3.26, 1.532, 18.147], [6.242, 10.623, 15.346], [3.927, 10.124, 14.986], [3.675, 7.575, 12.763], [8.344, 4.224, 12.022], [6.168, 2.193, 15.464], [6.796, 4.992, 15.603], [2.169, 4.556, 15.755], [7.784, 0.213, 13.605], [1.294, 2.954, 17.179], [2.715, 9.316, 18.702], [0.907, 6.116, 16.635], [4.555, 4.511, 20.536], [4.458, 7.05, 20.513]]}, "notes_on_the_results": {"known_limit": "Where our DFT code holds a lanthanide's 4f shell in the core, it uses pslibrary's PAW files with an added f projector. That projector was set by agreement with VASP, so a repeat in VASP isn't wholly independent. "}, "run_times": ["melt and quench of 2 cells with the learned potential PET-MAD, 64 runs (167 atoms): 2,405 to 5,706 s each on 4 vCPUs (AMD EPYC, Intel Xeon).", "r²SCAN relaxation in our DFT code, 128 runs (167 atoms): 357 to 2,439 s each on 16 vCPUs (AMD EPYC, Intel Xeon).", "HSE06 single point in our DFT code, 4 runs (167 atoms): 671 to 1,507 s each on 16 vCPUs (AMD EPYC, Intel Xeon)."]}